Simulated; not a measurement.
{"material": "amorphous In₇₂Sn₂₈ oxide", "family": "amorphous oxide semiconductors", "design": {"base": "In", "second": "Sn", "second_percent": 28, "third": null, "third_percent": 0, "fourth": null, "fourth_percent": 0}, "nominal_atomic_percent": {"In": 27.27, "O": 62.12, "Sn": 10.61}, "method": "One cell of this glass, which learned potentials quenched from the melt and DFT then relaxed. One cell's values scatter about the glass's. Springs kept the hot anions from pairing. So fast a quench leaves more disorder than a real glass has, and the composition may really crystallise or unmix. VASP then calculated the cells in r²SCAN+rVV10 at one k-point, without spin. A cell counts as relaxed if no force is over 0.15 eV/Å. A learned potential proposes how the ions follow a strain or a field, and directions in which it slides are pinned. That can leave one cell's modulus a fifth too high. The moduli are Voigt's averages, an upper bound. Neighbours are counted within 1.32 times the cation's usual distance to its three nearest anions, and their means are over the cations. The mean bond length averages each kind of bond's median. The formation energy is from the elements' crystals and molecules, whose runs had their own cutoff and k-meshes, with no correction. The electrons' responses are plain r²SCAN's. The spectrum is of independent electrons on a finer mesh, with the empty bands raised by HSE06's shift. Tauc's line is fitted where α is 30,000 to 200,000 per cm, and no gap is given where it ends well below the cells' lowest transitions. The index is at 633 nm, from ε∞ in a finite field, with that spectrum's dispersion.", "check_against_measurements": {"summary": "Against measurements on dense films and bulk glasses of oxides and oxynitrides, this method's mean error, and its root-mean-square error in a change, were: density 1% low and 5% (45 cases); Young's modulus 18% low and 21% (29 cases); index 1% high and 3% (34 cases); dielectric constant κ 3% low and 37% (76 cases); Tauc gap 13% low and 23% (31 cases, and 1 with no value). Over amorphous materials of all sorts, they were 1% high and 2% for 50 bond lengths, and 1% high and 13% for 53 coordination numbers. No formation energy or thermal conductivity was compared.", "properties": {"density": {"bar": "met", "least_change_taken_as_resolved": "12%"}, "Young's modulus": {"bar": "missed, with an error in a change of 21% (23% among films), against a bar of 11% and 64% for predicting no change", "least_change_taken_as_resolved": "26%"}, "refractive index": {"bar": "missed, with an error in a change of 4.1% among films, against a bar of 3.5% and 19% for predicting no change", "least_change_taken_as_resolved": "7%"}, "dielectric constant κ": {"bar": "missed, with an error in a change of 37% (45% among films), against a bar of 15% and 90% for predicting no change", "least_change_taken_as_resolved": "57%"}, "mean bond length": {"bar": "missed, with an error in a change of 2.7% among films, against a bar of 2% and 22% for predicting no change", "least_change_taken_as_resolved": "4%"}, "mean coordination number": {"bar": "missed, with an error in a change of 13% (15% among films), against a bar of 10% and 69% for predicting no change", "least_change_taken_as_resolved": "17%"}}}, "atoms_in_the_cell": {"In": 28, "O": 64, "Sn": 11}, "density_g_per_cm3": 6.813, "youngs_modulus_gpa": 120.605, "mean_coordination": 5.692, "mean_bond_length_angstrom": 2.138, "formation_energy_ev_per_atom": -1.784, "bulk_modulus_gpa": 122.129, "shear_modulus_gpa": 45.156, "failures": [], "structure_from_the_learned_potential": {"cubic_cell_side_angstrom": 11.064, "positions_angstrom": {"In": [[9.717, 1.455, 5.315], [4.374, 1.561, 5.007], [8.433, 8.916, 8.746], [5.502, 5.248, 4.791], [6.336, 5.144, 1.388], [9.586, 2.903, 1.298], [0.586, 5.426, 1.143], [0.717, 3.694, 4.021], [6.927, 1.781, 2.611], [2.218, 9.929, 8.938], [8.993, 10.341, 2.645], [6.345, 7.902, 6.356], [5.216, 8.352, 10.639], [3.319, 5.523, 10.191], [7.083, 10.77, 5.284], [1.062, 8.9, 1.36], [9.414, 4.318, 9.343], [3.627, 6.721, 2.601], [6.369, 5.794, 8.849], [7.413, 3.278, 6.444], [5.567, 10.697, 8.251], [4.391, 10.989, 1.925], [10.398, 9.197, 5.851], [1.69, 2.23, 10.37], [7.674, 0.482, 10.652], [9.134, 5.791, 3.995], [4.053, 3.529, 7.572], [0.703, 4.485, 7.218]], "O": [[2.313, 4.113, 0.49], [9.207, 10.518, 4.761], [2.778, 10.673, 6.994], [0.136, 5.265, 5.302], [9.517, 7.718, 10.127], [10.704, 7.284, 1.613], [9.692, 5.026, 0.227], [0.432, 1.938, 0.959], [4.431, 6.492, 0.7], [0.94, 9.11, 10.36], [7.685, 4.322, 8.237], [10.75, 0.209, 6.802], [9.179, 10.801, 9.437], [6.849, 10.617, 3.166], [5.927, 0.91, 0.746], [0.376, 2.729, 5.995], [3.412, 2.162, 9.071], [5.251, 6.034, 6.734], [1.778, 5.525, 2.947], [1.09, 0.736, 8.883], [10.582, 1.912, 3.478], [4.298, 10.589, 4.109], [5.362, 3.409, 5.896], [4.61, 4.755, 2.946], [7.383, 8.528, 4.714], [6.771, 9.605, 9.926], [4.958, 4.265, 9.307], [5.568, 0.657, 6.406], [7.651, 1.829, 4.716], [8.596, 0.965, 1.495], [7.446, 7.259, 7.945], [2.356, 10.624, 1.746], [7.6, 4.963, 5.093], [10.282, 8.582, 7.774], [1.969, 7.922, 8.154], [8.923, 2.056, 7.182], [1.646, 0.244, 4.655], [7.721, 6.456, 2.468], [6.311, 1.394, 9.175], [7.158, 9.788, 7.154], [4.499, 7.022, 9.081], [10.616, 5.764, 8.339], [5.281, 7.167, 3.795], [5.138, 3.63, 0.681], [3.403, 1.655, 0.621], [10.975, 10.242, 2.43], [2.232, 2.526, 3.203], [4.289, 8.598, 6.352], [2.212, 8.171, 3.111], [9.093, 2.34, 10.203], [7.664, 3.582, 1.938], [4.855, 1.927, 3.033], [8.1, 8.81, 1.527], [2.927, 2.433, 6.203], [10.322, 4.512, 2.72], [2.625, 5.084, 7.958], [1.438, 6.421, 10.551], [1.322, 8.59, 5.583], [7.055, 6.402, 10.885], [5.083, 8.984, 1.603], [10.239, 7.543, 4.405], [4.145, 9.997, 9.636], [2.823, 6.249, 5.373], [0.181, 3.124, 8.862]], "Sn": [[6.585, 8.448, 2.885], [1.498, 1.087, 6.601], [2.924, 9.669, 5.164], [3.601, 3.251, 1.937], [0.257, 7.475, 9.208], [8.855, 7.006, 0.763], [4.96, 2.192, 10.383], [1.06, 0.826, 2.649], [3.414, 6.922, 7.189], [10.113, 1.285, 8.658], [1.131, 6.895, 4.432]]}}, "structure_relaxed_by_dft": {"cubic_cell_side_angstrom": 11.056, "positions_angstrom": {"In": [[9.711, 1.454, 5.305], [4.356, 1.569, 4.999], [8.421, 8.909, 8.737], [5.501, 5.246, 4.788], [6.339, 5.128, 1.379], [9.582, 2.897, 1.308], [0.586, 5.417, 1.145], [0.712, 3.694, 4.018], [6.923, 1.776, 2.609], [2.213, 9.932, 8.938], [8.992, 10.33, 2.638], [6.347, 7.893, 6.348], [5.219, 8.348, 10.629], [3.314, 5.527, 10.179], [7.067, 10.767, 5.274], [1.062, 8.888, 1.361], [9.405, 4.315, 9.334], [3.626, 6.707, 2.599], [6.368, 5.786, 8.837], [7.382, 3.244, 6.445], [5.541, 10.697, 8.229], [4.4, 10.965, 1.93], [10.374, 9.185, 5.842], [1.69, 2.236, 10.362], [7.67, 0.475, 10.643], [9.118, 5.799, 4.014], [4.048, 3.526, 7.569], [0.707, 4.495, 7.212]], "O": [[2.315, 4.113, 0.491], [9.194, 10.515, 4.756], [2.79, 10.683, 6.998], [0.141, 5.278, 5.305], [9.512, 7.723, 10.125], [10.7, 7.273, 1.621], [9.685, 5.022, 0.228], [0.436, 1.941, 0.961], [4.424, 6.49, 0.695], [0.94, 9.111, 10.36], [7.674, 4.302, 8.228], [10.75, 0.205, 6.795], [9.179, 10.784, 9.43], [6.834, 10.599, 3.16], [5.924, 0.897, 0.742], [0.361, 2.74, 5.986], [3.411, 2.142, 9.053], [5.247, 6.03, 6.729], [1.779, 5.504, 2.947], [1.085, 0.74, 8.886], [10.578, 1.905, 3.467], [4.311, 10.571, 4.119], [5.342, 3.412, 5.884], [4.614, 4.75, 2.943], [7.401, 8.508, 4.709], [6.762, 9.599, 9.917], [4.951, 4.26, 9.304], [5.569, 0.694, 6.405], [7.642, 1.827, 4.707], [8.594, 0.963, 1.491], [7.457, 7.243, 7.93], [2.368, 10.606, 1.75], [7.593, 4.942, 5.098], [10.275, 8.582, 7.768], [1.967, 7.927, 8.148], [8.905, 2.035, 7.177], [1.657, 0.253, 4.659], [7.702, 6.45, 2.473], [6.311, 1.395, 9.162], [7.139, 9.782, 7.14], [4.501, 7.025, 9.071], [10.606, 5.765, 8.335], [5.272, 7.169, 3.803], [5.146, 3.614, 0.679], [3.391, 1.654, 0.615], [10.975, 10.235, 2.429], [2.236, 2.523, 3.208], [4.292, 8.605, 6.366], [2.204, 8.154, 3.089], [9.087, 2.337, 10.201], [7.66, 3.577, 1.936], [4.85, 1.922, 3.027], [8.1, 8.799, 1.525], [2.908, 2.452, 6.195], [10.303, 4.512, 2.727], [2.624, 5.084, 7.954], [1.43, 6.412, 10.54], [1.318, 8.592, 5.571], [7.055, 6.392, 10.873], [5.086, 8.966, 1.601], [10.228, 7.548, 4.396], [4.14, 9.997, 9.64], [2.824, 6.26, 5.364], [0.185, 3.126, 8.848]], "Sn": [[6.589, 8.427, 2.884], [1.494, 1.099, 6.6], [2.925, 9.673, 5.179], [3.602, 3.247, 1.936], [0.255, 7.478, 9.201], [8.855, 6.999, 0.764], [4.954, 2.177, 10.375], [1.071, 0.824, 2.643], [3.413, 6.924, 7.187], [10.102, 1.28, 8.653], [1.13, 6.897, 4.419]]}}, "run_times": ["melt and quench on the learned potential PET-MAD-S 1.6 (with VASP's single points, to correct its pressure), 6 runs (100 to 103 atoms): 4,121 to 7,848 s each on 16 vCPUs (AMD EPYC).", "r²SCAN+rVV10 relaxation in VASP, 6 runs (100 to 103 atoms): 450 to 2,559 s each on 16 vCPUs (AMD EPYC, Intel Xeon).", "r²SCAN response to a field in VASP, 4 runs (103 atoms): 1,861 to 4,417 s each on 16 vCPUs (AMD EPYC).", "r²SCAN+rVV10 force constants in VASP, 4 runs (103 atoms): 768 to 1,639 s each on 16 vCPUs (AMD EPYC, Intel Xeon).", "r²SCAN+rVV10 elastic constants in VASP, 6 runs (100 to 103 atoms): 1,347 to 2,356 s each on 16 vCPUs (AMD EPYC).", "HSE06 levels in VASP, 4 runs (103 atoms): 228 to 544 s each on 16 vCPUs (AMD EPYC, Intel Xeon).", "r²SCAN optical spectrum in VASP, 4 runs (103 atoms): 1,130 to 2,513 s each on 16 vCPUs (AMD EPYC, Intel Xeon)."]}